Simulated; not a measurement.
{"formula": "TaVMoRu", "space_group": "P4mm", "property": "Mössbauer parameters", "of": {"nucleus": "99Ru"}, "method": {"name": "r²SCAN", "program": "dft", "known_error": "In our tests its isomer shifts missed 11 measured ones by 0.06 mm/s on average, of a range of 1.9."}, "notes": ["The parameters are for atoms at rest. Velocities are for the γ ray of 89.4 keV. The coupling is eQVzz, for the excited level's tabulated quadrupole moment Q of +231 mb (Stone, IAEA, INDC(NDS)-0833, 2021).", "The isomer shift is against Ru metal, from the density at the nucleus by a straight line that is fitted to the measured shifts of 11 sites. Four of those are complex ions, which we calculated in salts of our own choice. We haven't compared this nucleus's calculated couplings with measured ones.", "Spin–orbit coupling is left out, which can move the gradients at and beside Ta. In our tests it moved some heavy elements' by next to nothing, and Bi's in Bi₂Se₃ by over half."], "values": {"sites": {"Ru": {"isomer_shift_mm_per_s": -0.01, "quadrupole_coupling_mm_per_s": -0.39, "Vzz_1e21_V_per_m2": -5.0, "asymmetry": 0, "Vzz_axis": "along c (towards a neighbouring Mo)"}}}, "structure": {"cell": {"a": 3.109, "c": 6.228}, "sites": [["Ta", "1a", 0, 0, 0], ["V", "1a", 0, 0, 0.4959], ["Mo", "1b", 0.5, 0.5, 0.266], ["Ru", "1b", 0.5, 0.5, 0.7464]], "relaxed_in": "r²SCAN", "starting_structure": "a calculated one from the Alexandria database"}, "ground_state": {"method": "r²SCAN", "program": "dft", "energy_above_hull_meV_per_atom": 50, "magnetic_order": "none"}, "notes_on_the_results": {"notes": ["By Löwdin's projections, Ru's d orbitals hold 7.35 electrons, and dxy + dx²−y² − (dxz + dyz)/2 − dz² is 0.00, with z along the axis of Vzz. These counts move charge from anions to cations, so they compare only between sites with like neighbours, and to about 0.03 electron. A positive imbalance makes Vzz more positive, but uneven p orbitals, which aren't counted, often outweigh it."]}, "run_times": {"this_property": ["r²SCAN single point with electric field gradients (4 atoms, 16,224 k-points): 24 s on 16 vCPUs (AMD EPYC).", "r²SCAN single point with electric field gradients (4 atoms, 6,084 k-points): 35 s on 4 vCPUs (AMD EPYC).", "r²SCAN single point (4 atoms, 3,388 k-points): 26 s on 4 vCPUs (AMD EPYC).", "Together these used 10 vCPU-minutes."]}}